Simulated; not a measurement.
{"formula": "TlCoPuS3", "space_group": "P2_1/m", "property": "electric field gradients and quadrupole couplings", "method": {"name": "r²SCAN", "program": "dft", "known_error": "In our tests on 74 crystals, none a known magnet or with a U, 83 quadrupole couplings lay typically 10% from the measured ones, but small ones can be far off, and in four salts with nearly degenerate d orbitals Fe's Mössbauer splittings were mostly 1.6 to 3 times too large."}, "notes": ["The gradients are for atoms at rest. Vzz is the tensor's principal value of largest size. A coupling is the size of eQVzz/h, for the isotope's tabulated quadrupole moment Q (Stone, IAEA, INDC(NDS)-0833, 2021). A site's number counts its element's sites in the structure's order.", "Spin–orbit coupling is left out, which can move the gradients at and beside Tl and Pu. In our tests it moved some heavy elements' by next to nothing, and Bi's in Bi₂Se₃ by over half.", "We haven't compared a gradient at Tl with measurement, so the known error doesn't cover it.", "The gradients are those of the magnetic state, whose order, uneven filling of the orbitals or slight distortion can give a site a gradient or an asymmetry that the structure's symmetry forbids. Where it makes a site's atoms differ, the largest is given. An NQR line leaves out the hyperfine field of that order, which would split it.", "The remaining notes are on the crystal's structure and ground state.", "A partly filled 5f shell has several states in r²SCAN, and a calculation can end in one that is up to 0.1 eV per atom above the lowest, with another gap and another ranking of the magnetic orders.", "r²SCAN puts the filled 5f levels of plutonium too high and the empty ones too low, so the real gap may be much wider than r²SCAN's.", "r²SCAN can choose the wrong magnetic order, or give one to a crystal that really has none."], "caution": "Some of these results are doubtful; see the notes after them.", "values": {"sites": {"Tl": {"Vzz_1e21_V_per_m2": -4.23, "asymmetry": 0.8}, "Co": {"Vzz_1e21_V_per_m2": -5.6, "asymmetry": 0.65, "Vzz_axis": "towards a neighbouring S", "isotope": "59Co", "quadrupole_coupling_size_MHz": 56.9, "highest_NQR_line_MHz": 11.7}, "Pu": {"Vzz_1e21_V_per_m2": null}, "S1": {"Vzz_1e21_V_per_m2": 4.74, "asymmetry": 0.53, "isotope": "33S", "quadrupole_coupling_size_MHz": 7.96, "highest_NQR_line_MHz": 4.16}, "S2": {"Vzz_1e21_V_per_m2": 2.0, "asymmetry": 0.44, "isotope": "33S", "quadrupole_coupling_size_MHz": 3.35, "highest_NQR_line_MHz": 1.73}, "S3": {"Vzz_1e21_V_per_m2": -5.28, "asymmetry": 0.82, "isotope": "33S", "quadrupole_coupling_size_MHz": 8.86, "highest_NQR_line_MHz": 4.9}}}, "structure": {"cell": {"a": 8.779, "b": 4.002, "c": 9.102, "beta": 107.24}, "sites": [["Tl", "2e", 0.1929, 0.25, 0.2136], ["Co", "2e", 0.0857, 0.25, 0.5815], ["Pu", "2e", 0.6753, 0.25, 0.159], ["S", "2e", 0.1176, 0.25, 0.8486], ["S", "2e", 0.5425, 0.25, 0.8432], ["S", "2e", 0.8163, 0.25, 0.4742]], "relaxed_in": "r²SCAN", "starting_structure": "a calculated one from the Alexandria database"}, "ground_state": {"method": "r²SCAN", "program": "dft", "energy_above_hull_meV_per_atom": 55, "magnetic_order": "antiferromagnetic"}, "notes_on_the_results": {"notes": ["In 10²¹ V/m², Vzz comes out as +15.6 (asymmetry 0.47) at Pu. That isn't given as a value, since the f shell may be partly filled, and this calculation can't be relied on for which of its orbitals are filled.", "By Löwdin's projections, Co's d orbitals hold 7.66 electrons, and dxy + dx²−y² − (dxz + dyz)/2 − dz² is −0.23, with z along the axis of Vzz. These counts move charge from anions to cations, so they compare only between sites with like neighbours, and to about 0.03 electron. A positive imbalance makes Vzz more positive, but uneven p orbitals, which aren't counted, often outweigh it.", "Where the asymmetry is near 1, Vzz's sign and axis say little.", "The remaining notes are on the crystal's structure and ground state.", "The ground state's moments on plutonium are the spins alone, without the orbital moments that spin–orbit coupling brings. The real moments on plutonium, and their order, may be quite different, or they may vanish.", "In its magnetic order, a distortion strains the crystal by up to 0.4% and shifts atoms by up to 0.02 Å, which is averaged out in the structure that is given."]}, "run_times": {"this_property": ["r²SCAN single point with electric field gradients (24 atoms, 144 k-points, spin-polarised): 5.0 min on 16 vCPUs (Intel Xeon).", "r²SCAN single point (24 atoms, 144 k-points, spin-polarised): 5.3 min on 16 vCPUs (Intel Xeon).", "Together these used 2.7 vCPU-hours."]}}